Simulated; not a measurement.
{"film": "amorphous Si₃N₄", "guest": "Cs", "charge": "+1", "method": "Plane-wave PAW DFT in our DFT code, at Γ, in fixed periodic cells with one added atom of the guest. Many starts were proposed by a learned potential, and r²SCAN found every structure here, with a cutoff of 330 eV, coarse grids and a held total spin. Energies are single points at those structures, with a free spin and the program's search for lower electronic states, in r²SCAN, r²SCAN+rVV10 and PBEsol at 570 eV, and in HSE06 and DD-PBE0 at 510 eV. (The cutoffs are smooth, and the program's warnings quote their upper ends, 10% higher.) Another method may prefer another site, spin or path than r²SCAN's. DD-PBE0 is PBE0 with 1/ε∞ of exact exchange, here 0.24. A full shell with a wide gap was tested for a magnetic state only in r²SCAN. There is no spin–orbit coupling, and no thermal or zero-point term. A cell's highest filled and lowest empty Kohn–Sham levels are given where they lie at the guest, shifted for its images, which can put them outside the gap.", "cells": "The film is modelled by 6 periodic cells, with no surface, which were chosen from 32 for a low energy, a wide gap and few dangling bonds. First learned NEP potentials quenched them from the melt at a median rate of about 20 K/ps and a chosen density, with springs against gas molecules, and the learned PET-MAD-S 1.6 annealed those. r²SCAN, in an earlier build of our DFT code, then aged each by keeping whichever of over 100 local disturbances lowered it, and r²SCAN+rVV10 relaxed it to zero stress. This record uses 4 of them.", "check_against_measurements": "This film and charge haven't been checked. In the method's main check, which it missed, singly charged ions' barriers in SiO₂ and As₂Se₃ were about a quarter too low. Six looser comparisons were from 56% too low to 31% too high, and four disputed or doubtful measurements were missed by factors of 2 to 9.", "known_errors": "Cells' barriers scatter by a median 21% of their mean. A missed chain leaves a barrier too high, and a missed site too low. Searched twice as hard from another seed, 11 barriers under 2.8 eV moved by a mean of 7% (37% at worst). Higher ones are usually too high: 11 moved by a mean of 12% (39% at worst), mostly downwards. The RPA, at r²SCAN's structures, differed from 113 full shells' barriers by a mean of 4%, and VASP's r²SCAN from 14 barriers by 1%. In cells four times as large, 9 barriers at charge +1 moved by a mean of 1.4%, and 3 other saddles weren't found again. Real films have rarer and deeper traps, and other defects, than a few small cells do.", "film_alone": {"atoms_in_a_cell": {"N": 64, "Si": 48}, "density_g_per_cm3": 3.08, "r²SCAN_permittivity_at_Γ_as_a_median_of_three_cells": {"static": 8.44, "optical": 4.11}, "gap_at_Γ_eV": {"r²SCAN": 3.44, "r²SCAN+rVV10": 3.4, "PBEsol": 2.91, "HSE06": 4.31, "DD-PBE0": 4.98}, "flaws_summed_over_these_cells": {"N with 4 bonds": 14, "N with 2 bonds": 8, "Si with 5 bonds": 6}}, "definitions": "A cell's barrier is the highest top on the lowest chain of hops found that takes the guest from its lowest site to a site at least 10 Å away, and counts from the lowest site. The search, in r²SCAN, pulled the guest from the low sites in many directions, ran elastic bands between some of them, converged the saddles that mattered, and relaxed to both sides of each. The other methods were run only at the first site and r²SCAN's one or two highest tops, so they can miss their own highest. It's that atom's own barrier, with no field and no other defect. The charge is the whole cell's, and the barrier has no correction for its images. The film's strain energy is that of its atoms as they stand, with the guest taken away, over the untouched film. Its lasting change compares the last site with the first, each emptied and relaxed. Two of the film's atoms count as bonded up to 0.33 Å over their covalent radii's sum, unless both are Si, Ge, B or P and they share two or more N, O or C neighbours. A bond is listed as broken or made only if their distance also changes by over 0.5 Å, and a metal's contacts with metals, Si or Ge aren't listed.", "this_charge's_mean_energy_over_the_stablest_at_mid-gap_eV": {"r²SCAN": 0.0, "HSE06": 0.0}, "mean_barrier_eV": {"r²SCAN": 7.88, "r²SCAN+rVV10": 7.87, "PBEsol": 7.04, "HSE06": 7.74, "DD-PBE0": 7.75}, "methods_spread_percent_of_r²SCAN's": 11, "methods_agree_on_the_cells'_order": false, "rates": {"about": "log₁₀ of the rate a second of such a move, from each method's mean barrier, with an assumed prefactor of 10¹³ a second, no field, and the film and the charge unchanged. An error of 0.2 eV is 1.5 powers of ten at 400 °C.", "100 °C": {"r²SCAN": -93.4, "r²SCAN+rVV10": -93.3, "PBEsol": -82.1, "HSE06": -91.5, "DD-PBE0": -91.7, "r²SCAN's_slowest_and_fastest_cells": [-108.9, -72.4]}, "400 °C": {"r²SCAN": -46.0, "r²SCAN+rVV10": -45.9, "PBEsol": -39.7, "HSE06": -44.9, "DD-PBE0": -45.0, "r²SCAN's_slowest_and_fastest_cells": [-54.6, -34.4]}}, "by_cell": {"cell 1": {"search": "3 paths that a learned potential proposed, 293 pulls (65 of them drawing together atoms of the film that had lost a bond) and 10 bands met 86 sites and 22 converged saddles, in 11,172 force calls, of which the last 7,346 gained little or nothing.", "barrier_eV": {"r²SCAN": 7.42, "r²SCAN+rVV10": 7.43, "PBEsol": 6.54, "HSE06": 7.17, "DD-PBE0": 7.2}, "r²SCAN": {"lowest_site": {"film's_bonds_changed": {"broken": {"Si–N": 4}, "made": {"Si–N": 6}}, "neighbours_Å": "N 2.77, N 2.87, N 2.91, N 2.91, N 2.99, N 3.03, N 3.03, N 3.19, N 3.21, N 3.39", "guest's_Bader_charge_e": 0.78, "cell's_moment_μB": 0, "film's_strain_energy_eV": 0.14, "atoms_within_3.6_Å_of_the_guest_xyz": "N -1.19 2.13 -1.31; N -1.27 -2.36 -1.03; N 2.05 1.74 -1.10; N 1.08 2.23 1.51; N 0.22 -2.54 1.57; N 2.61 -1.43 0.57; N 1.25 -0.25 2.75; N 0.18 0.75 -3.09; Si -2.59 1.18 -1.46; Si 1.69 -1.77 2.06; N -3.14 -0.23 -0.62; Si -0.10 -3.25 0.03; Si -2.70 -1.84 -0.13; Si 1.61 2.97 0.04; N -2.49 -1.66 1.58; Si 1.76 1.29 -2.76; Si -0.42 2.65 2.31; Si 2.03 1.30 2.64"}, "highest_top": {"distance_from_the_lowest_site_Å": 8.7, "film's_bonds_changed_since_then": {"broken": {"Si–N": 1}, "made": {"Si–N": 1}}, "neighbours_Å": "N 2.56, Si 2.56, N 2.63, N 2.66, N 2.71, N 2.72, N 2.73, N 2.78, Si 2.84, Si 2.88", "guest's_Bader_charge_e": 0.66, "cell's_moment_μB": 0, "lowest_empty_level": {"over_the_film's_valence_edge_eV": 1.96, "share_on_the_guest": 0.16}, "film's_strain_energy_eV": 3.6, "atoms_within_3.6_Å_of_the_guest_xyz": "N -2.30 0.77 0.80; Si 0.77 -2.27 0.90; N -1.82 0.23 -1.89; N 1.67 -1.07 1.77; N -0.88 -0.50 2.52; N 0.63 1.29 -2.31; N 2.26 1.54 0.06; N -0.24 -2.27 -1.59; Si -1.00 1.78 -1.98; Si 2.74 0.01 0.90; Si -1.65 2.40 1.09; N -1.10 2.87 -0.50; Si -1.32 -1.35 -2.52; Si -3.06 0.37 -0.75; Si 0.66 -0.50 3.12; N -0.67 -2.82 1.45; Si 2.09 2.02 -1.61; Si -2.44 0.07 2.37; Si 1.03 -0.08 -3.41"}, "hops": [{"top_eV": 4.3, "neighbours_at_the_top_Å": "N 2.51, N 2.54, N 2.64, Si 2.82, N 3.04, N 3.13, N 3.21", "next_site_eV": 3.35, "neighbours_there_Å": "N 2.62, N 2.66, N 2.69, N 2.71, N 2.79, N 2.80, Si 2.83, Si 3.00, N 3.43", "guest_moves_Å": 5.3, "film's_largest_move_Å": 0.4}, {"top_eV": 5.34, "neighbours_at_the_top_Å": "N 2.50, N 2.56, Si 2.76, N 2.78, N 2.87, N 2.89, N 2.92, N 2.98, N 3.11, Si 3.12, N 3.27", "next_site_eV": 4.82, "neighbours_there_Å": "N 2.58, N 2.59, N 2.70, N 2.77, N 2.78, N 2.84, N 2.88, Si 2.90, N 3.05", "guest_moves_Å": 3.5, "film's_largest_move_Å": 0.3}, {"top_eV": 6.91, "neighbours_at_the_top_Å": "N 2.51, N 2.63, N 2.65, N 2.73, Si 2.85, N 2.85, N 3.00, N 3.05, N 3.07", "next_site_eV": 6.23, "neighbours_there_Å": "N 2.57, N 2.60, N 2.71, Si 2.76, N 2.82, N 2.88, N 2.91, N 2.94", "guest_moves_Å": 2.7, "film's_largest_move_Å": 1.2}, {"top_eV": 7.02, "neighbours_at_the_top_Å": "N 2.46, Si 2.50, N 2.57, N 2.73, N 2.74, N 2.86, N 2.95, Si 2.99, N 3.23", "next_site_eV": 6.59, "neighbours_there_Å": "N 2.54, N 2.56, N 2.60, N 2.67, N 2.71, Si 2.73, N 2.75, Si 2.78, N 2.78, Si 2.80", "guest_moves_Å": 1.8, "film's_largest_move_Å": 1.2, "lesser_sites_passed": 2}, {"top_eV": 7.42, "neighbours_at_the_top_Å": "N 2.56, Si 2.56, N 2.63, N 2.66, N 2.71, N 2.72, N 2.73, N 2.78, Si 2.84, Si 2.88", "next_site_eV": 5.85, "neighbours_there_Å": "N 2.66, N 2.68, N 2.69, N 2.75, N 2.80, N 2.88, Si 2.89, N 2.91, N 3.00, N 3.59", "guest_moves_Å": 1.1, "film's_largest_move_Å": 1.5}, {"top_eV": 7.04, "neighbours_at_the_top_Å": "N 2.54, N 2.62, N 2.69, N 2.70, N 2.73, Si 2.85, N 2.88", "next_site_eV": 4.56, "neighbours_there_Å": "N 2.69, N 2.71, N 2.83, N 2.86, N 2.93, N 3.12, N 3.18, N 3.35", "guest_moves_Å": 3.3, "film's_largest_move_Å": 0.4}], "film's_bonds_changed_at_the_end": {"broken": {"Si–N": 2}, "made": {"Si–N": 3}}, "lasting_change_in_the_film_eV": 3.46}}, "cell 2": {"search": "6 paths that a learned potential proposed, 369 pulls and 14 bands met 90 sites and 33 converged saddles, in 13,854 force calls, of which the last 4,813 gained little or nothing.", "barrier_eV": {"r²SCAN": 6.32, "r²SCAN+rVV10": 6.29, "PBEsol": 5.68, "HSE06": 6.33, "DD-PBE0": 6.34}, "r²SCAN": {"lowest_site": {"film's_bonds_changed": "none", "neighbours_Å": "N 2.57, N 2.68, N 2.72, N 2.85, N 2.88, N 2.90, Si 2.91, N 2.98, N 3.01, N 3.04, N 3.13, Si 3.17", "guest's_Bader_charge_e": 0.73, "cell's_moment_μB": 0, "film's_strain_energy_eV": 1.25, "atoms_within_3.6_Å_of_the_guest_xyz": "N -1.94 0.50 1.60; N -1.12 -1.54 -1.89; N 0.31 1.42 -2.30; N 2.61 0.31 -1.12; N 1.49 2.47 0.09; N 1.82 -2.08 -0.89; Si 2.64 1.18 0.32; Si -1.63 -1.12 2.18; Si 0.51 -2.09 -2.05; N -0.01 -1.04 2.79; N 2.39 0.20 1.83; N -1.70 -2.35 0.91; Si 1.69 0.48 -2.54; N 0.36 1.83 2.51; Si 1.05 0.34 2.97; Si -3.16 0.56 0.36; Si 0.64 2.89 -1.39; Si -2.32 -2.18 -0.75; Si -1.39 1.90 2.52; N -0.95 3.33 -0.89"}, "highest_top": {"distance_from_the_lowest_site_Å": 7.1, "film's_bonds_changed_since_then": {"broken": {"Si–N": 6}, "made": {"Si–N": 6}}, "neighbours_Å": "N 2.51, N 2.59, N 2.61, Si 2.80, N 2.81, N 3.00, N 3.00, N 3.02", "guest's_Bader_charge_e": 0.71, "cell's_moment_μB": 0, "film's_strain_energy_eV": 6.84, "atoms_within_3.6_Å_of_the_guest_xyz": "N -1.28 -0.96 1.94; N -1.81 1.76 0.58; N 1.99 -0.78 -1.50; Si 2.53 0.76 -0.90; N 1.54 2.16 -0.95; Si -2.23 0.41 1.71; Si -0.74 -2.46 1.23; Si 1.84 -2.26 -0.67; N -2.36 0.49 -1.78; N 2.83 0.65 0.76; N 0.17 0.51 -2.97; N 0.74 -3.01 0.44; Si -2.18 2.09 -1.06; Si 0.48 2.18 -2.36; Si -1.41 -0.24 -3.17; Si 2.98 -0.85 1.74; N -0.84 3.04 -1.67; N 0.19 3.11 1.74"}, "hops": [{"top_eV": 5.44, "neighbours_at_the_top_Å": "N 2.44, N 2.57, N 2.65, N 2.67, N 2.69, N 2.74", "next_site_eV": 2.94, "neighbours_there_Å": "N 2.52, N 2.53, N 2.63, N 2.75, Si 2.88, N 3.00, N 3.14", "guest_moves_Å": 4.8, "film's_largest_move_Å": 2.0, "lesser_sites_passed": 1}, {"top_eV": 4.56, "neighbours_at_the_top_Å": "N 2.31, N 2.68, N 2.71, N 2.79, N 2.89, Si 2.92, N 2.97, Si 2.99, N 3.09", "next_site_eV": 3.77, "neighbours_there_Å": "N 2.31, N 2.65, N 2.72, N 2.78, N 2.88, Si 2.90, N 3.00, N 3.04", "guest_moves_Å": 1.6, "film's_largest_move_Å": 1.9, "lesser_sites_passed": 4}, {"top_eV": 4.96, "neighbours_at_the_top_Å": "N 2.28, N 2.74, N 2.77, N 2.78, Si 2.82, N 2.87, N 2.92, N 2.92, Si 2.99", "next_site_eV": 3.1, "neighbours_there_Å": "N 2.40, N 2.74, N 2.75, N 2.77, N 2.80, N 2.81, N 2.92, Si 2.94", "guest_moves_Å": 0.5, "film's_largest_move_Å": 1.2, "lesser_sites_passed": 2}, {"top_eV": 6.32, "neighbours_at_the_top_Å": "N 2.51, N 2.59, N 2.61, Si 2.80, N 2.81, N 3.00, N 3.00, N 3.02", "next_site_eV": 2.48, "neighbours_there_Å": "N 2.56, N 2.63, N 2.69, N 2.69, N 2.70, Si 2.72, Si 2.76, Si 2.77, N 2.85, N 2.90, N 3.40", "guest_moves_Å": 4.8, "film's_largest_move_Å": 1.8, "lesser_sites_passed": 2}, {"top_eV": 5.56, "neighbours_at_the_top_Å": "N 2.52, N 2.52, N 2.54, Si 2.56, Si 2.56, N 2.68, Si 2.71, N 2.72, N 2.83", "next_site_eV": 3.62, "neighbours_there_Å": "N 2.40, N 2.43, N 2.61, N 2.81, Si 2.85, N 2.95, N 2.99, N 3.02", "guest_moves_Å": 3.5, "film's_largest_move_Å": 0.5}, {"top_eV": 5.43, "neighbours_at_the_top_Å": "N 2.50, N 2.53, N 2.59, N 2.65, Si 2.74, N 2.88, N 2.90, N 3.08", "next_site_eV": 5.25, "neighbours_there_Å": "N 2.50, N 2.55, N 2.60, N 2.64, Si 2.75, Si 2.80, N 2.86, N 2.86, N 3.16", "guest_moves_Å": 0.5, "film's_largest_move_Å": 1.3, "lesser_sites_passed": 1}], "film's_bonds_changed_at_the_end": {"broken": {"Si–N": 3}, "made": {"Si–N": 3}}, "lasting_change_in_the_film_eV": 2.95}}, "cell 3": {"search": "5 paths that a learned potential proposed, 223 pulls and 6 bands met 47 sites and 24 converged saddles, in 8,974 force calls, of which the last 4,906 gained little or nothing.", "barrier_eV": {"r²SCAN": 8.73, "r²SCAN+rVV10": 8.74, "PBEsol": 8.06, "HSE06": 8.65, "DD-PBE0": 8.65}, "r²SCAN": {"lowest_site": {"film's_bonds_changed": "none", "neighbours_Å": "N 2.69, N 2.74, N 2.77, Si 2.93, N 2.93, N 2.96, N 2.96, Si 3.10, N 3.18, N 3.23, N 3.23, N 3.30", "guest's_Bader_charge_e": 0.76, "cell's_moment_μB": 0, "highest_filled_level": {"over_the_film's_valence_edge_eV": -0.52, "share_on_the_guest": 0.01}, "film's_strain_energy_eV": 0.69, "atoms_within_3.6_Å_of_the_guest_xyz": "N -0.69 -0.91 -2.44; N 1.45 -1.96 1.25; N -0.82 -0.73 2.54; Si 0.51 0.28 -2.87; N -2.32 -1.77 -0.33; N 1.84 0.93 -2.11; N 0.82 2.85 0.13; Si 0.12 0.81 2.95; Si 2.20 2.01 0.82; Si 0.16 -2.16 2.24; N 1.77 1.23 2.34; N -3.04 0.41 1.02; N 3.14 0.75 0.06; N -0.89 2.04 2.34; Si -0.66 3.08 0.99; N -1.96 2.66 -0.16; Si -3.39 -0.57 -0.40; Si -2.58 -0.48 2.44"}, "highest_top": {"distance_from_the_lowest_site_Å": 5.3, "film's_bonds_changed_since_then": {"broken": {"Si–N": 4}, "made": {"Si–N": 4}}, "neighbours_Å": "N 2.73, Si 2.81, N 2.85, N 2.85, N 2.87, N 2.87, N 2.93, Si 2.98, N 3.02, N 3.03, N 3.53", "guest's_Bader_charge_e": 0.74, "cell's_moment_μB": 0, "highest_filled_level": {"over_the_film's_valence_edge_eV": -0.18, "share_on_the_guest": 0.0}, "film's_strain_energy_eV": 9.14, "atoms_within_3.6_Å_of_the_guest_xyz": "N -2.39 -1.18 -0.60; Si 0.27 -0.98 2.62; N 1.57 0.31 -2.36; N -2.07 1.62 -1.11; N 1.46 0.40 2.44; N 2.83 0.43 -0.24; N -0.26 -2.36 1.72; Si 2.47 -0.76 -1.48; Si -2.44 -0.03 -1.75; N -1.34 2.17 1.60; N -1.13 -0.53 -2.77; Si -2.64 1.76 0.53; Si 0.19 0.41 -3.27; Si 2.95 0.32 1.50; N 2.49 -2.22 -0.60; N -1.17 -0.30 3.29; N -0.01 3.47 -0.63; Si -1.09 2.79 -1.91"}, "hops": [{"top_eV": 6.23, "neighbours_at_the_top_Å": "Si 2.61, N 2.62, N 2.67, N 2.75, N 2.81, N 2.91, N 2.94, N 3.03, N 3.12, N 3.12", "next_site_eV": 4.08, "neighbours_there_Å": "N 2.71, N 2.71, N 2.82, N 2.90, Si 2.91, N 2.92, Si 3.00, Si 3.06, N 3.08, N 3.08, N 3.13, N 3.15, N 3.23", "guest_moves_Å": 0.4, "film's_largest_move_Å": 2.4}, {"top_eV": 7.75, "neighbours_at_the_top_Å": "N 2.38, N 2.57, N 2.60, N 2.67, Si 2.76, N 2.84, N 3.06, N 3.10", "next_site_eV": 7.02, "neighbours_there_Å": "N 2.45, N 2.48, N 2.61, N 2.70, N 2.81, N 2.98", "guest_moves_Å": 2.8, "film's_largest_move_Å": 1.2}, {"top_eV": 8.61, "neighbours_at_the_top_Å": "N 2.42, N 2.65, N 2.75, Si 2.80, Si 2.88, N 3.00, N 3.00, N 3.01, N 3.03, Si 3.07, Si 3.09, N 3.48, N 3.63", "next_site_eV": 7.84, "neighbours_there_Å": "N 2.46, N 2.74, Si 2.80, N 2.85, N 2.89, N 3.02, Si 3.03, N 3.26, N 3.32, N 3.38, N 3.50", "guest_moves_Å": 1.1, "film's_largest_move_Å": 2.2, "lesser_sites_passed": 2}, {"top_eV": 8.73, "neighbours_at_the_top_Å": "N 2.73, Si 2.81, N 2.85, N 2.85, N 2.87, N 2.87, N 2.93, Si 2.98, N 3.02, N 3.03, N 3.53", "next_site_eV": 2.92, "neighbours_there_Å": "N 2.60, N 2.69, N 2.73, N 2.79, N 2.82, Si 2.85, N 2.86, Si 2.88, Si 2.88, Si 2.92, N 2.93, N 2.98, N 3.06", "guest_moves_Å": 4.7, "film's_largest_move_Å": 2.2, "lesser_sites_passed": 6}, {"top_eV": 3.98, "top_is": "the highest point of a pull or a band, as no saddle converged", "neighbours_at_the_top_Å": "N 2.58, N 2.69, N 2.72, N 2.80, N 2.87, Si 2.89, Si 2.90, Si 2.90, N 2.91, Si 2.93, N 2.93, N 2.96, N 3.10", "next_site_eV": 2.58, "neighbours_there_Å": "N 2.54, N 2.75, N 2.86, N 2.88, N 3.02, N 3.13, N 3.13, N 3.23, Si 3.26, N 3.28", "guest_moves_Å": 0.5, "film's_largest_move_Å": 1.1}, {"top_eV": 6.76, "neighbours_at_the_top_Å": "N 2.33, N 2.60, N 2.74, Si 2.76, N 2.91, N 2.94, N 3.26, N 3.39, N 3.42", "next_site_eV": 3.89, "neighbours_there_Å": "N 2.72, N 2.76, Si 2.76, N 2.79, N 2.83, N 2.85, Si 2.85, N 2.88, Si 2.93, Si 3.05, N 3.09, N 3.12, N 3.15, N 3.23", "guest_moves_Å": 6.4, "film's_largest_move_Å": 1.0}], "film's_bonds_changed_at_the_end": {"broken": {"Si–N": 5}, "made": {"Si–N": 4}}, "lasting_change_in_the_film_eV": 2.09}}, "cell 4": {"search": "3 paths that a learned potential proposed, 254 pulls (20 of them drawing together atoms of the film that had lost a bond) and 6 bands met 48 sites and 15 converged saddles, in 10,652 force calls, of which the last 7,310 gained little or nothing.", "barrier_eV": {"r²SCAN": 9.03, "r²SCAN+rVV10": 9.01, "PBEsol": 7.87, "HSE06": 8.82, "DD-PBE0": 8.83}, "r²SCAN": {"lowest_site": {"film's_bonds_changed": {"broken": {"Si–N": 1}, "made": {"Si–N": 1}}, "neighbours_Å": "N 2.68, N 2.86, N 2.88, N 2.95, N 3.03, N 3.04, Si 3.07, N 3.14, N 3.16, N 3.32, N 3.35, N 3.53", "guest's_Bader_charge_e": 0.77, "cell's_moment_μB": 0, "highest_filled_level": {"over_the_film's_valence_edge_eV": -0.3, "share_on_the_guest": 0.02}, "film's_strain_energy_eV": 0.72, "atoms_within_3.6_Å_of_the_guest_xyz": "N 1.24 -0.73 2.27; N -2.57 0.99 0.80; N 1.42 1.89 -1.64; N 2.31 -1.83 -0.10; N -0.07 -2.59 -1.57; N -0.31 2.31 1.95; Si 1.65 -2.11 1.47; Si -1.63 2.45 0.86; N -1.04 2.89 -0.66; N -1.98 -0.85 -2.31; Si 1.58 -2.28 -1.60; Si -0.14 2.50 -2.13; N -2.29 -2.40 -0.01; N 1.73 -0.98 -2.70; Si -0.78 -3.29 -0.18; N 0.25 -3.19 1.22; Si 2.38 0.64 -2.43; N 2.93 1.85 0.65"}, "highest_top": {"distance_from_the_lowest_site_Å": 6.9, "film's_bonds_changed_since_then": {"broken": {"Si–N": 4}, "made": {"Si–N": 6}}, "neighbours_Å": "N 2.42, N 2.56, Si 2.67, Si 2.73, N 2.74, N 2.81, N 2.82, Si 2.85, Si 2.87, N 2.91, N 2.97", "guest's_Bader_charge_e": 0.72, "cell's_moment_μB": 0, "lowest_empty_level": {"over_the_film's_valence_edge_eV": 2.41, "share_on_the_guest": 0.02}, "film's_strain_energy_eV": 6.1, "atoms_within_3.6_Å_of_the_guest_xyz": "N 1.56 -1.50 1.09; N -1.50 1.23 -1.68; Si 2.15 0.18 1.58; Si -2.63 0.54 -0.48; N -2.54 -0.42 0.94; N 2.69 0.81 0.02; N -1.37 -2.35 -0.74; Si 1.90 1.61 -1.39; Si -1.95 -1.98 0.70; N 0.62 2.71 -0.87; N 1.15 0.61 -2.67; N 1.30 1.54 2.28; N -1.27 -1.92 2.24; Si -0.55 0.89 -3.08; Si 2.20 -2.48 -0.18; Si -0.88 2.79 -1.79; Si -2.12 -0.39 2.78; N 1.48 -2.81 -1.56"}, "hops": [{"top_eV": 4.62, "neighbours_at_the_top_Å": "N 2.54, N 2.58, N 2.59, N 2.82, Si 2.82, N 2.94, N 2.95, Si 2.95", "next_site_eV": 0.51, "neighbours_there_Å": "N 2.72, N 2.84, N 2.90, N 3.00, N 3.01, Si 3.07, N 3.08, Si 3.09, N 3.10, N 3.15, N 3.19, N 3.25, N 3.25, N 3.27, N 3.38", "guest_moves_Å": 4.7, "film's_largest_move_Å": 0.3}, {"top_eV": 1.03, "neighbours_at_the_top_Å": "N 2.72, N 2.81, N 2.90, N 2.94, N 2.99, N 3.04, Si 3.04, N 3.09, Si 3.11, N 3.13, N 3.17, N 3.20, N 3.22", "next_site_eV": 0.67, "neighbours_there_Å": "N 2.72, N 2.81, N 2.90, N 2.92, N 2.97, N 3.04, Si 3.06, N 3.10, Si 3.11, N 3.15, N 3.15, N 3.20, N 3.21", "guest_moves_Å": 0.1, "film's_largest_move_Å": 1.0, "lesser_sites_passed": 1}, {"top_eV": 1.68, "neighbours_at_the_top_Å": "N 2.67, N 2.81, N 2.85, N 2.93, N 3.01, N 3.02, Si 3.11, N 3.13, N 3.14, N 3.15, N 3.16, N 3.24, N 3.26", "next_site_eV": 0.96, "neighbours_there_Å": "N 2.64, N 2.81, N 2.81, N 2.96, N 3.02, N 3.05, Si 3.12, N 3.13, N 3.16, Si 3.16, N 3.16, N 3.21, N 3.22", "guest_moves_Å": 0.1, "film's_largest_move_Å": 1.2}, {"top_eV": 9.03, "neighbours_at_the_top_Å": "N 2.42, N 2.56, Si 2.67, Si 2.73, N 2.74, N 2.81, N 2.82, Si 2.85, Si 2.87, N 2.91, N 2.97", "next_site_eV": 4.62, "neighbours_there_Å": "N 2.53, N 2.61, N 2.81, Si 2.84, Si 2.91, N 2.91, N 2.91, Si 2.92, N 2.98, N 3.02, N 3.12, N 3.37", "guest_moves_Å": 5.2, "film's_largest_move_Å": 1.6}, {"top_eV": 5.06, "neighbours_at_the_top_Å": "N 2.54, N 2.62, N 2.75, N 2.81, Si 2.87, N 2.97, N 2.99, N 3.02, N 3.10, N 3.28", "next_site_eV": 4.91, "neighbours_there_Å": "N 2.60, N 2.68, N 2.70, Si 2.71, N 2.72, N 3.05, N 3.10, N 3.15", "guest_moves_Å": 1.0, "film's_largest_move_Å": 1.1}, {"top_eV": 5.21, "neighbours_at_the_top_Å": "N 2.61, N 2.62, Si 2.65, N 2.73, Si 2.77, N 2.80, N 2.85, N 3.01, N 3.07, N 3.17", "next_site_eV": 4.13, "neighbours_there_Å": "N 2.58, N 2.68, N 2.71, N 2.79, N 2.84, N 2.85, Si 2.98, N 3.03, N 3.06, N 3.17", "guest_moves_Å": 2.2, "film's_largest_move_Å": 0.8}], "film's_bonds_changed_at_the_end": {"broken": {"Si–N": 3}, "made": {"Si–N": 5}}, "lasting_change_in_the_film_eV": 0.44}}}, "doubts": ["Some of these results are doubtful; see the notes after them."], "notes_on_the_results": {"doubts": ["At the lowest site in cell 1, the guest binds to or undoes a flaw of the cell's own (N with 2 bonds, N with 4 bonds), which may hold some of the charge, and may be rarer in a real film.", "In cell 1 the guest leaves the film damaged, so a lower way probably exists, which may be a collective one.", "In cell 2 the guest leaves the film damaged, so a lower way probably exists, which may be a collective one.", "At the lowest site in cell 3, the guest binds to or undoes a flaw of the cell's own (N with 2 bonds), which may hold some of the charge, and may be rarer in a real film.", "In cell 3 the guest leaves the film damaged, so a lower way probably exists, which may be a collective one.", "At the lowest site in cell 4, the guest binds to or undoes a flaw of the cell's own (N with 2 bonds), which may hold some of the charge, and may be rarer in a real film."]}, "run_times": ["further relaxations at one charge, in r²SCAN at the searches' cutoff, in our DFT code, 4 runs (113 atoms): 606 to 736 s each on 8 vCPUs (AMD EPYC).", "a stretch of the search for hops, in r²SCAN at the searches' cutoff, in our DFT code, 13 runs (113 atoms): 3 to 7,567 s each on 8 vCPUs (AMD EPYC, Intel Xeon).", "searches for saddles and their ends with a learned potential, and not DFT, 8 runs (113 atoms): 216 to 625 s each on one shared H100.", "saddles from proposed paths, in r²SCAN at the searches' cutoff, in our DFT code, 4 runs (113 atoms): 1,228 to 3,247 s each on 8 vCPUs (AMD EPYC).", "bands that could complete a lower chain, in r²SCAN at the searches' cutoff, in our DFT code, 2 runs (113 atoms): 24 to 29 s each on one H100.", "single points in r²SCAN, with the search for lower states, in our DFT code, 16 runs (112 to 113 atoms): 51 to 1,054 s each on 8 vCPUs (AMD EPYC, Intel Xeon).", "single points in r²SCAN, then r²SCAN+rVV10, then PBEsol, with the search for lower states, in our DFT code, 9 runs (113 atoms): 45 to 77 s each on 8 vCPUs (AMD EPYC, Intel Xeon).", "single points in HSE06, then DD-PBE0, with the search for lower states, in our DFT code, 6 runs (113 atoms): 12 to 15 s each on one H200.", "relaxations of the film with the guest taken out, in r²SCAN at the searches' cutoff, in our DFT code, 4 runs (112 atoms): 176 to 557 s each on 4 vCPUs (AMD EPYC, Intel Xeon).", "a stretch of the search for hops, in r²SCAN at the searches' cutoff, in our DFT code (113 atoms): 454 s on one H100.", "single points in HSE06, then DD-PBE0, with the search for lower states, in our DFT code, 3 runs (113 atoms): 13 to 17 s each on one H100.", "a stretch of the search for hops, in r²SCAN at the searches' cutoff, in our DFT code (113 atoms): 3,408 s on 16 vCPUs (Intel Xeon)."]}